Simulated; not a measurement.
{"material": "HfO2 with Nd on 6.25% of the cation sites and compensating vacancies on 1.56% of the O sites, as a (001) film at -2% biaxial strain", "wanted": "its permittivity, stiffness and piezoelectric constants", "series": ["HfO2 with 2 X on cation sites and 1 anion vacancy, in a cell of 32 formula units, as a (001) film at -2% strain: the element X changes", "Fluorite oxides with 2 Nd on cation sites and 1 anion vacancy, in a cell of 32 formula units, as a (001) film at -2% strain: the host changes", "HfO2 with 2 Nd on cation sites and 1 anion vacancy, in a cell of 32 formula units, as a (001) film: the strain changes"], "method": "Plane-wave PAW DFT in our DFT code, at 0 K, in a neutral periodic cell of 32 formula units, Hf30Nd2O63, with a smooth cutoff centred at 570 eV (510 in HSE06). Structures were searched with the learned potential PET-MAD, and relaxed on the forces of r²SCAN+rVV10. The cations are in one fixed quasi-random arrangement. Vacancies and guest anions are on the lowest sites that a search of each stress-free phase found. The search for the tetragonal phase leans against forms in which Hf and Zr lose their eighth bond, so such a form can lie lower. The film is a bulk cell with no surfaces, whose plane is held at this strain from the same composition's stress-free polar phase (positive is tensile). It can stretch and shear out of that plane. The other phases are clamped to that plane, each in the lowest of the orientations that fit it best. One that wasn't found may last in an orientation that fits less well. The 4f shell of Nd is held in the core. Values in r²SCAN, PBEsol and LDA are each relaxed again in that functional, on its own lattice. Gaps are between the last filled and the first empty level on four k-points that include Γ, after a search for lower electronic states, and HSE06's are on the r²SCAN+rVV10 structures. Optical permittivities and Born charges are by perturbation theory, on k-points that our DFT code refines. The ions' harmonic response, the stiffness and the Berry phases are by finite differences on the k-point (¼, ¼, ¼).", "definitions": "Permittivities are relative and at fixed strain, stiffnesses are at fixed field, and piezoelectric constants are the proper ones. All are those of one domain, with no part from moving walls, hopping defects or a change of phase. Axes 1, 2 and 3 are x, y and z, which lie along or near each cell's a, b and c. In the polar phase a is the long axis, and c points along the polarisation as counted from the fluorite structure. The tetragonal phase has a cell like the fluorite's, and its fourfold axis is that of its largest shift, which is usually a. d33f is along the normal of the film, with the plane across it clamped. A mean is a third of the trace. Stiffnesses are the slopes of the stress in the strained state, and C13 is that of σ3. The effective polar frequency is that at which one vibration with all the Born charges' strength would give the ions' part of the permittivity. The shifts are means along axis 3, for a field or a strain along it, and linearity is tested only there. Coordinations are Hoppe's effective ones.", "known_errors": ["Mean errors of r²SCAN+rVV10 against measurements at room temperature, with marks that were set beforehand: monoclinic and polar fluorites' static permittivity, 17% on 4 values (mark 25%); bulk yttria-stabilised zirconia's static permittivity, 21% on 4 values (mark 20%) and 44% on 1 change with doping, which misses; doped tetragonal and cubic films' static permittivity, 41% on 6 values (mark 25%), which misses; yttria-stabilised zirconia's optical permittivity, 9% on 1 value (mark 10%).", "For HfO2 and its alloys alone, the sizes were off by these amounts: static permittivity −31 to +145% (8 values).", "For ZrO2 and its alloys alone, the sizes were off by these amounts: static permittivity −11 to +27% (6 values); optical permittivity +9% (1 value).", "Laboratories differ by up to about half on these permittivities. Stiffnesses, piezoelectric constants, strained films and uncompensated vacancies weren't checked against measurements.", "Against denser k-meshes, in one or two doped cells, the semilocal permittivities, stiffnesses and e33 moved by 0.2% at most, and the shears' e by under 2%, but the one k-point splits tetragonal HfO2's two equal principal values by up to 6%.", "In 16 polar cells VASP, along our DFT code's patterns of shifts, differed on average by 2.9% in the ions' part of ε33, 3.7% in e33 and 0.6% in C33.", "In 3 doped hafnias, the standard deviation between two or three quasi-random arrangements was 0 to 2% in the monoclinic phase's mean static permittivity, 1 to 5% in the polar one's, 18 to 39% in the tetragonal one's and 7 to 43% in e33.", "In 5 doped zirconias, the standard deviation between two or three quasi-random arrangements was 0 to 1% in the monoclinic phase's mean static permittivity, 1 to 10% in the polar one's, 2 to 7% in the tetragonal one's and 3 to 32% in e33."], "doubts": ["Some of these results are doubtful; see the notes after them."], "phases": {"polar orthorhombic (Pca2₁)": {"mean_static_permittivity": {"r²SCAN+rVV10": 20.6, "r²SCAN": 20.9, "PBEsol": 21.6, "LDA": 20.8}, "static_permittivity_normal_to_the_film": {"r²SCAN+rVV10": 22.8, "r²SCAN": 22.9, "PBEsol": 23.3, "LDA": 22.3}, "static_permittivity_11_22_33": {"r²SCAN+rVV10": [18.0, 20.9, 22.8], "r²SCAN": [18.4, 21.5, 22.9], "PBEsol": [19.0, 22.6, 23.3], "LDA": [18.2, 21.8, 22.3]}, "mean_optical_permittivity": {"r²SCAN+rVV10": 4.72, "r²SCAN": 4.7, "PBEsol": 5.12, "LDA": 5.15}, "e33_C_per_m2": {"r²SCAN+rVV10": -1.01, "r²SCAN": -0.82, "PBEsol": -0.95, "LDA": -1.15}, "e31_C_per_m2": {"r²SCAN+rVV10": -0.95, "r²SCAN": -1.02, "PBEsol": -0.83, "LDA": -0.69}, "e32_C_per_m2": {"r²SCAN+rVV10": -1.67, "r²SCAN": -1.54, "PBEsol": -1.51, "LDA": -1.52}, "e15_C_per_m2": {"r²SCAN+rVV10": -0.04, "r²SCAN": -0.08, "PBEsol": -0.02, "LDA": 0.03}, "e24_C_per_m2": {"r²SCAN+rVV10": 0.75, "r²SCAN": 0.74, "PBEsol": 0.79, "LDA": 0.82}, "d33f_pm_per_V": {"r²SCAN+rVV10": -2.57, "r²SCAN": -2.08, "PBEsol": -2.48, "LDA": -2.9}, "C11_C22_C33_GPa": {"r²SCAN+rVV10": [437, 386, 413], "r²SCAN": [426, 390, 415], "PBEsol": [418, 374, 397], "LDA": [446, 389, 413]}, "C23_C13_C12_GPa": {"r²SCAN+rVV10": [145, 141, 188], "r²SCAN": [144, 135, 182], "PBEsol": [141, 139, 184], "LDA": [150, 153, 200]}, "C44_C55_C66_GPa": {"r²SCAN+rVV10": [95, 95, 138], "r²SCAN": [93, 91, 134], "PBEsol": [88, 89, 130], "LDA": [92, 96, 138]}, "gap_eV": {"r²SCAN+rVV10": 3.9, "r²SCAN": 3.95, "PBEsol": 3.42, "LDA": 3.38, "HSE06": 4.97}, "lattice_constants_A": {"r²SCAN+rVV10": [5.153, 4.94, 5.152], "r²SCAN": [5.169, 4.953, 5.166], "PBEsol": [5.149, 4.94, 5.151], "LDA": [5.102, 4.9, 5.109]}, "what_explains_them_in_r²SCAN+rVV10": {"angles_deg": [89.7, 90.0, 90.0], "volume_per_cation_site_A3": 32.78, "density_g_per_cm3": 10.528, "by_element": {"Nd": {"coordination": 6.4, "bond_A": 2.331, "bader_charge_e": 2.19, "mean_born_charge_e": 4.19, "shift_against_O_pm_per_MV_per_cm": 1.07, "shift_against_O_pm_per_percent_of_strain": -1.79}, "Hf": {"coordination": 6.7, "bond_A": 2.114, "bader_charge_e": 2.72, "mean_born_charge_e": 5.18, "shift_against_O_pm_per_MV_per_cm": 0.73, "shift_against_O_pm_per_percent_of_strain": -0.8}, "O": {"coordination": 3.4, "bond_A": 2.118, "bader_charge_e": -1.36, "mean_born_charge_e": -2.6}}, "mean_stress_in_the_plane_GPa": -9.6, "anions'_mean_polar_shift_A": 0.29, "vacancies'_and_guest_anions'_sites": [{"what": "anion vacancy", "bonded_sites": ["Hf", "Hf", "Nd"], "nearest_dopant_A": 2.0}], "effective_polar_frequency_per_cm": 314, "ions'_part_of_the_permittivity_33": {"linear": 18.1, "between fields of ±1 MV/cm": 18.2}, "with_the_ions_clamped": {"e33_C_per_m2": 0.62, "C33_GPa": 458}, "ions'_part_of_e33_C_per_m2": {"linear": -1.63, "between strains of ±0.5%": -1.63}}}, "tetragonal (P4₂/nmc)": {"orientation": "It has its fourfold axis in the film's plane.", "mean_static_permittivity": {"r²SCAN+rVV10": 32.3, "r²SCAN": 35.5, "PBEsol": 34.3}, "static_permittivity_normal_to_the_film": {"r²SCAN+rVV10": 35.5, "r²SCAN": 39.0, "PBEsol": 36.9}, "static_permittivity's_principal_values": {"r²SCAN+rVV10": [22.5, 35.0, 39.4], "r²SCAN": [23.0, 37.4, 46.0], "PBEsol": [24.0, 32.6, 46.1]}, "mean_optical_permittivity": {"r²SCAN+rVV10": 4.73, "r²SCAN": 4.71, "PBEsol": 5.13}, "gap_eV": {"r²SCAN+rVV10": 4.77, "r²SCAN": 4.83, "PBEsol": 4.33, "HSE06": 5.94}, "lattice_constants_A": {"r²SCAN+rVV10": [5.153, 4.94, 5.155], "r²SCAN": [5.169, 4.953, 5.17], "PBEsol": [5.149, 4.94, 5.153]}, "share_of_Hf_and_Zr_with_eight_bonds_of_those_that_vacancies_allow": {"r²SCAN+rVV10": 0.61, "r²SCAN": 0.57, "PBEsol": 0.61}, "no_value": {"LDA": "The relaxation turned it, to have its fourfold axis along the film's normal."}, "what_explains_them_in_r²SCAN+rVV10": {"angles_deg": [89.5, 90.2, 90.0], "volume_per_cation_site_A3": 32.8, "density_g_per_cm3": 10.521, "by_element": {"Nd": {"coordination": 7.8, "bond_A": 2.386, "bader_charge_e": 2.22, "mean_born_charge_e": 4.14, "shift_against_O_pm_per_MV_per_cm": 0.95}, "Hf": {"coordination": 6.7, "bond_A": 2.122, "bader_charge_e": 2.73, "mean_born_charge_e": 5.24, "shift_against_O_pm_per_MV_per_cm": 1.23}, "O": {"coordination": 3.4, "bond_A": 2.133, "bader_charge_e": -1.37, "mean_born_charge_e": -2.63}}, "mean_stress_in_the_plane_GPa": -8.1, "anions'_mean_tetragonal_shift_along_a_b_c_A": [0.2, 0.03, 0.12], "vacancies'_and_guest_anions'_sites": [{"what": "anion vacancy", "bonded_sites": ["Hf", "Hf", "Hf", "Hf"], "nearest_dopant_A": 4.2}], "effective_polar_frequency_per_cm": 238, "ions'_part_of_the_permittivity_33": {"linear": 30.6, "between fields of ±1 MV/cm": 31.0}}}, "monoclinic (P2₁/c)": {"orientation": "It has its long axis (when stress-free) along the film's normal and its twofold axis in the film's plane.", "mean_static_permittivity": {"r²SCAN+rVV10": 17.1, "r²SCAN": 17.4, "PBEsol": 17.8, "LDA": 17.1}, "static_permittivity_normal_to_the_film": {"r²SCAN+rVV10": 15.0, "r²SCAN": 15.2, "PBEsol": 15.5, "LDA": 14.8}, "static_permittivity's_principal_values": {"r²SCAN+rVV10": [14.7, 17.8, 18.7], "r²SCAN": [14.9, 18.2, 19.1], "PBEsol": [15.2, 18.6, 19.8], "LDA": [14.6, 17.8, 19.0]}, "mean_optical_permittivity": {"r²SCAN+rVV10": 4.61, "r²SCAN": 4.57, "PBEsol": 4.98, "LDA": 5.01}, "gap_eV": {"r²SCAN+rVV10": 4.05, "r²SCAN": 4.09, "PBEsol": 3.55, "LDA": 3.51, "HSE06": 5.11}, "lattice_constants_A": {"r²SCAN+rVV10": [5.153, 4.94, 5.341], "r²SCAN": [5.169, 4.953, 5.377], "PBEsol": [5.149, 4.94, 5.359], "LDA": [5.102, 4.9, 5.303]}, "what_explains_them_in_r²SCAN+rVV10": {"angles_deg": [97.6, 90.1, 90.0], "volume_per_cation_site_A3": 33.69, "density_g_per_cm3": 10.244, "by_element": {"Nd": {"coordination": 6.1, "bond_A": 2.302, "bader_charge_e": 2.19, "mean_born_charge_e": 4.17, "shift_against_O_pm_per_MV_per_cm": 0.57}, "Hf": {"coordination": 6.6, "bond_A": 2.108, "bader_charge_e": 2.71, "mean_born_charge_e": 5.12, "shift_against_O_pm_per_MV_per_cm": 0.42}, "O": {"coordination": 3.3, "bond_A": 2.113, "bader_charge_e": -1.36, "mean_born_charge_e": -2.57}}, "mean_stress_in_the_plane_GPa": -9.5, "vacancies'_and_guest_anions'_sites": [{"what": "anion vacancy", "bonded_sites": ["Hf", "Hf", "Nd"], "nearest_dopant_A": 2.0}], "effective_polar_frequency_per_cm": 351, "ions'_part_of_the_permittivity_33": {"linear": 10.6, "between fields of ±1 MV/cm": 10.6}}}}, "changes": {"from": "HfO2 with Nd on 6.25% of the cation sites and compensating vacancies on 1.56% of the O sites, as a (001) film at 0% biaxial strain", "the polar phase's static permittivity normal to the film": {"r²SCAN+rVV10": 0.1, "r²SCAN": -0.5, "PBEsol": -0.4, "LDA": 0.0, "methods_agree_on_the_sign": "too close to tell"}, "the polar phase's e33, in C/m²": {"r²SCAN+rVV10": 0.48, "r²SCAN": 0.54, "PBEsol": 0.46, "LDA": 0.41, "methods_agree_on_the_sign": "yes"}, "the polar phase's d33 with its plane clamped, in pm/V": {"r²SCAN+rVV10": 1.41, "r²SCAN": 1.54, "PBEsol": 1.45, "LDA": 1.29, "methods_agree_on_the_sign": "yes"}, "the tetragonal phase's static permittivity normal to the film, with its fourfold axis in the film's plane": {"r²SCAN+rVV10": 6.4, "r²SCAN": 9.6, "PBEsol": 7.0, "methods_agree_on_the_sign": "yes", "note": "In at least one method the other case's tetragonal cell is far from its pure phase."}, "the monoclinic phase's static permittivity normal to the film, with its long axis (when stress-free) along the film's normal and its twofold axis in the film's plane": {"r²SCAN+rVV10": -0.2, "r²SCAN": -0.3, "PBEsol": -0.2, "LDA": -0.1, "methods_agree_on_the_sign": "too close to tell"}}, "r²SCAN+rVV10_structure_of_the_polar_phase": {"cell_A": [[10.306, 0.0, 0.0], [0.0, 9.879, 0.0], [0.007, 0.054, 10.304]], "fractional_positions": {"Nd": "0.9905 0.9990 0.9927; 0.7547 0.5070 0.7487", "Hf": "0.9837 0.9896 0.5011; 0.0211 0.7532 0.7461; 0.0198 0.7584 0.2485; 0.9857 0.4877 0.9988; 0.9842 0.4872 0.4977; 0.0139 0.2607 0.7487; 0.0191 0.2628 0.2542; 0.7635 0.9818 0.7435; 0.7684 0.9935 0.2542; 0.7380 0.7674 0.0172; 0.7346 0.7610 0.4930; 0.7679 0.4889 0.2514; 0.7331 0.2592 0.0041; 0.7341 0.2560 0.5001; 0.4838 0.9914 0.9973; 0.4816 0.9927 0.4965; 0.4974 0.7645 0.7408; 0.5149 0.7598 0.2476; 0.4864 0.4876 0.0052; 0.4864 0.4861 0.5039; 0.5177 0.2530 0.7526; 0.5177 0.2588 0.2518; 0.2599 0.9915 0.7496; 0.2664 0.9914 0.2484; 0.2355 0.7552 0.9992; 0.2320 0.7576 0.4962; 0.2703 0.4846 0.7506; 0.2700 0.4902 0.2535; 0.2339 0.2637 0.0058; 0.2339 0.2581 0.5008", "O": "0.8566 0.8332 0.8659; 0.8795 0.8429 0.6221; 0.8727 0.8521 0.3756; 0.8753 0.8465 0.1338; 0.9498 0.5820 0.8148; 0.8191 0.5872 0.5404; 0.9397 0.5827 0.3055; 0.8081 0.5817 0.0443; 0.8758 0.3369 0.8809; 0.8804 0.3513 0.6230; 0.8693 0.3518 0.3761; 0.8814 0.3570 0.1289; 0.9309 0.0794 0.7842; 0.8084 0.0771 0.5580; 0.9364 0.0892 0.3200; 0.8067 0.0934 0.0817; 0.6167 0.8610 0.8720; 0.6243 0.8908 0.6229; 0.6169 0.8944 0.3748; 0.6288 0.9034 0.1268; 0.5833 0.6468 0.5925; 0.6875 0.6656 0.3101; 0.5692 0.6601 0.0694; 0.6138 0.3834 0.8822; 0.6256 0.3818 0.6212; 0.6221 0.3986 0.3757; 0.6313 0.3962 0.1289; 0.6790 0.1430 0.8299; 0.5662 0.1536 0.5730; 0.6819 0.1614 0.3224; 0.5593 0.1628 0.0709; 0.3651 0.8541 0.8722; 0.3755 0.8550 0.6188; 0.3677 0.8526 0.3714; 0.3855 0.8531 0.1205; 0.4592 0.5855 0.8220; 0.3260 0.5927 0.5748; 0.4380 0.5901 0.3254; 0.3203 0.5880 0.0717; 0.3700 0.3521 0.8762; 0.3818 0.3497 0.6268; 0.3728 0.3530 0.3786; 0.3807 0.3522 0.1291; 0.4318 0.0824 0.8156; 0.3142 0.0884 0.5700; 0.4346 0.0882 0.3191; 0.3156 0.0855 0.0655; 0.1246 0.8813 0.8638; 0.1305 0.8953 0.6200; 0.1191 0.8970 0.3743; 0.1414 0.8860 0.1293; 0.1975 0.6555 0.8158; 0.0698 0.6569 0.5660; 0.1866 0.6599 0.3196; 0.0630 0.6633 0.0625; 0.1234 0.3941 0.8772; 0.1337 0.3955 0.6283; 0.1233 0.3978 0.3776; 0.1335 0.4074 0.1288; 0.1744 0.1526 0.8316; 0.0647 0.1636 0.5646; 0.1881 0.1622 0.3215; 0.0737 0.1766 0.0845"}}, "notes_on_the_results": {"doubts": ["In every method the tetragonal cell has distorted with the cell's own period, and only 57 to 61% of the Hf and Zr that could have eight bonds keep them. That can halve its permittivity."]}, "run_times": ["one phase's search with PET-MAD, and its r²SCAN+rVV10 relaxations in our DFT code, 3 runs (95 atoms): 1,102 to 1,686 s each on 4 vCPUs (AMD EPYC).", "one phase's search with PET-MAD, and its r²SCAN+rVV10 relaxations in our DFT code, 3 runs (95 atoms): 1,264 to 2,782 s each on 8 vCPUs (AMD EPYC, Intel Xeon).", "one phase's r²SCAN+rVV10 relaxations in our DFT code as a clamped film, with starts and steps from PET-MAD, 3 runs (95 atoms): 310 to 1,246 s each on 8 vCPUs (AMD EPYC, Intel Xeon).", "r²SCAN+rVV10 relaxations and responses to fields and strains, for 3 phases, in our DFT code (95 atoms): 4,388 s on 16 vCPUs (Intel Xeon).", "the phases relaxed again in r²SCAN, in our DFT code, with steps from PET-MAD (95 atoms): 506 s on 8 vCPUs (Intel Xeon).", "r²SCAN relaxations and responses to fields and strains, for 3 phases, in our DFT code (95 atoms): 2,937 s on 16 vCPUs (Intel Xeon 6975P-C).", "the phases relaxed again in PBEsol, in our DFT code, with steps from PET-MAD (95 atoms): 492 s on 8 vCPUs (Intel Xeon).", "PBEsol relaxations and responses to fields and strains, for 3 phases, in our DFT code (95 atoms): 5,103 s on 16 vCPUs (Intel Xeon Platinum 8259CL).", "the phases relaxed again in LDA, in our DFT code, with steps from PET-MAD (95 atoms): 394 s on 8 vCPUs (AMD EPYC).", "LDA relaxations and responses to fields and strains, for 3 phases, in our DFT code (95 atoms): 2,528 s on 16 vCPUs (Intel Xeon).", "HSE06 single points in our DFT code, with a search for lower electronic states (95 atoms): 33 s on one H100."]}